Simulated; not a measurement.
{"formula": "MgV3(SO4)6", "space_group": "P1", "property": "magnetic ground state among collinear orders", "method": {"name": "r²SCAN+U (U = 1 eV on V)", "program": "dft", "known_error": "On oxides and halides with a U in our tests, it told rightly whether a magnet has a net moment or is an antiferromagnet in 158 of 184, missed measured ordered moments by 0.3 μB on average, and gave an order to 10 of 11 that really have none. Its competing phases and elements may have used one too. Put on one zero, their energies agreed within 0.13 meV per atom in nine of ten, but about one magnetic run in fifty ended in another state."}, "notes": ["The moments are spins alone, and a site's is that within a sphere whose radius is about 0.4 of its atom's shortest bond.", "A label such as V1 counts that element's sites, in the structure's order.", "In our tests on oxides, the gap in r²SCAN with a U missed measured ones by 0.5 eV on average, and was about as often too wide as too narrow.", "With a U, an order of the d orbitals can distort a crystal far more than it really does."], "caution": "Some of these results are doubtful; see the notes after them.", "structure": {"cell": {"a": 8.205, "b": 8.207, "c": 8.84, "alpha": 62.39, "beta": 62.69, "gamma": 60.21}, "sites": [["Mg", "1a", 0, 0, 0], ["V", "1a", 0.2077, 0.2065, 0.382], ["V", "1a", 0.5083, 0.5068, 0.4736], ["V", "1a", 0.7094, 0.7181, 0.8639], ["S", "1a", 0.1038, 0.405, 0.6763], ["S", "1a", 0.3193, 0.8952, 0.1822], ["S", "1a", 0.3959, 0.8198, 0.6783], ["S", "1a", 0.6062, 0.3141, 0.1867], ["S", "1a", 0.8164, 0.1115, 0.6768], ["S", "1a", 0.8979, 0.604, 0.1798], ["O", "1a", 0.0102, 0.0773, 0.5381], ["O", "1a", 0.0259, 0.395, 0.2284], ["O", "1a", 0.0756, 0.2475, 0.8408], ["O", "1a", 0.0774, 0.3875, 0.5309], ["O", "1a", 0.1253, 0.979, 0.1642], ["O", "1a", 0.2409, 0.8328, 0.8453], ["O", "1a", 0.3113, 0.3952, 0.623], ["O", "1a", 0.347, 0.6926, 0.3145], ["O", "1a", 0.3502, 0.0164, 0.2409], ["O", "1a", 0.3773, 0.0168, 0.5429], ["O", "1a", 0.3854, 0.6916, 0.6094], ["O", "1a", 0.3973, 0.3464, 0.2326], ["O", "1a", 0.4718, 0.8777, 0.0091], ["O", "1a", 0.5922, 0.7342, 0.7015], ["O", "1a", 0.6346, 0.3285, 0.3368], ["O", "1a", 0.6522, 0.4708, 0.0229], ["O", "1a", 0.6852, 0.3223, 0.6179], ["O", "1a", 0.6982, 0.6303, 0.3171], ["O", "1a", 0.7294, 0.9826, 0.6941], ["O", "1a", 0.735, 0.1212, 0.1676], ["O", "1a", 0.8345, 0.0783, 0.845], ["O", "1a", 0.8749, 0.6556, 0.0053], ["O", "1a", 0.9708, 0.6013, 0.6955], ["O", "1a", 0.9728, 0.7336, 0.1733]], "relaxed_in": "r²SCAN+U (U = 1 eV on V)", "starting_structure": "a guess, made by putting other elements into another crystal's structure, and relaxing or resizing it with learned potentials"}, "values": {"magnetic_order": "ferromagnetic", "kind_of_order_is_decided_in_this_method": true, "net_moment_μB_per_formula_unit": 5.0, "magnetisation_T": 0.13, "site_moments_μB": {"V1": 1.54, "V2": 0.91, "V3": 1.53}, "list_of_orders": [{"order": "parallel spins", "energy_meV_per_magnetic_atom": 0}, {"order": "spins opposed in none of the V2–V3 pairs at 4.56 Å, none of the V1–V2 pairs at 4.75 Å, none at 4.81 Å and all of the V2–V3 pairs at 5.52 Å", "energy_meV_per_magnetic_atom": 2.2}, {"order": "spins opposed in none of the V2–V3 pairs at 4.56 Å, none of the V1–V2 pairs at 4.75 Å, half at 4.81 Å and none of the V2–V3 pairs at 5.52 Å", "energy_meV_per_magnetic_atom": 2.2}, {"order": "spins opposed in all of the V2–V3 pairs at 4.56 Å, none of the V1–V2 pairs at 4.75 Å, none at 4.81 Å and none of the V2–V3 pairs at 5.52 Å", "energy_meV_per_magnetic_atom": 5.9}]}, "ground_state": {"method": "r²SCAN+U", "program": "dft", "energy_above_hull_meV_per_atom": 0}, "notes_on_the_results": {"notes": ["By their coarse meshes of k-points, the list's energies can be several meV off.", "The crystal's relaxation began in space group R3 with 34 atoms in the primitive cell, and didn't keep that symmetry.", "This is the lowest state found from 34 collinear starts. The list's distances and energies, per V, are from rougher runs with fewer k-points, on the structure relaxed from parallel spins. With the two compared states relaxed and with the full k-points, the best other state lies 2.2 meV per V higher. The list leaves out further states, from +2.4 up.", "The electrons with a U may settle in several states, and this is the lowest that a search found in this cell. The orbitals with a U have less symmetry than the starting structure, and the atoms were free to follow. A run that starts from free atoms' orbitals, with high parallel spins, ends instead in a metal. That lies 15 meV per atom above the lowest state that a search of the orbitals finds, with both on a starting guess that a learned potential had relaxed and DFT hadn't."]}}